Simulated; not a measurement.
{"formula": "Ba2AgSi3", "space_group": "Fddd", "property": "Seebeck coefficient against doping and temperature", "of": {"carriers": "electrons"}, "method": {"name": "Boltzmann equation at a constant relaxation time, on r²SCAN's bands with spin–orbit coupling", "program": "The DFT code and BoltzTraP2 26.3.1", "known_error": "In our tests on six undoped semimetals at 300 K, it had the wrong sign in four, and missed the measured coefficients by 9 to 177 μV/K. In later tests with the DFT code on ScAs and WSi₂, whose bands overlap by over 1 eV, it had the right signs, and missed their small coefficients by up to 7 μV/K. In our tests on 18 doped crystals with gaps under 1 eV in r²SCAN, it missed 76 measured coefficients by 24 μV/K in the median, and nine in ten by under 100. Our checks add no k-points between the lines that a note describes, so a value can occasionally be off by several times what they show, above all where many bands cross near an edge, as in a supercell."}, "notes": ["The undoped values hang on the gap, and the coefficient above all on the assumption that electrons and holes have the same relaxation time.", "Each mass is that of one parabolic band with as many electrons and the same conductivity or Seebeck coefficient. Those are of the electrons alone, and count the undoped crystal's own among them.", "The values without an axis are for grains of all orientations side by side.", "While one sign of carrier conducts, the coefficient depends on how the relaxation time changes with energy, and not on its length. The second set of values has scattering in proportion to the density of states, which in doped crystals missed measurements by more, nearly always falling short, and sometimes had the wrong sign.", "Doping only moves the Fermi level in the static crystal's bands, which is crude at 10²¹ per cm³. Phonon drag and polarons are left out, and whether the crystal can be so doped or so heated isn't calculated.", "The remaining notes are on the crystal's structure and ground state.", "In an intermetallic compound, boride, carbide or silicide of a transition metal, the gap in r²SCAN can be too wide as well as too narrow."], "caution": "Some of these results are doubtful; see the notes after them.", "values": {"net_doping_per_cm3": [1e+18, 1e+19, 1e+20, 1e+21], "seebeck_coefficient_microvolt_per_K": {"300 K": [-17, -127, -164, -50], "600 K": [-56, -68, -149, -102], "900 K": [-71, -75, -107, -133]}, "seebeck_coefficient_with_scattering_by_density_of_states_microvolt_per_K": {"300 K": [-152, -163, -90, -10], "600 K": [-96, -100, -116, -38], "900 K": [-71, -72, -84, -66]}, "seebeck_coefficient_by_axis_microvolt_per_K": {"a": {"300 K": [-36, -149, -182, -55], "600 K": [-108, -119, -184, -107], "900 K": [-118, -122, -147, -139]}, "b": {"300 K": [-104, -186, -166, -49], "600 K": [-79, -91, -162, -103], "900 K": [-77, -80, -112, -132]}, "c": {"300 K": [111, -7, -130, -38], "600 K": [61, 50, -49, -79], "900 K": [25, 22, -10, -113]}}, "conductivity_over_relaxation_time_1e18_per_ohm_m_s": {"300 K": [0.54, 0.62, 3.1, 29], "600 K": [3.5, 3.6, 4.7, 26], "900 K": [8.0, 8.0, 8.7, 24]}, "conductivity_over_relaxation_time_by_axis_1e18_per_ohm_m_s": {"a": {"300 K": [0.47, 0.55, 3.0, 35], "600 K": [3.4, 3.5, 4.9, 31], "900 K": [8.2, 8.3, 9.3, 29]}, "b": {"300 K": [0.64, 0.82, 4.6, 40], "600 K": [4.7, 4.8, 6.6, 37], "900 K": [11, 11, 12, 35]}, "c": {"300 K": [0.5, 0.5, 1.8, 10], "600 K": [2.4, 2.4, 2.5, 9.0], "900 K": [4.6, 4.6, 4.5, 8.5]}}, "undoped_seebeck_coefficient_microvolt_per_K": {"300 K": -2, "600 K": -55, "900 K": -71}, "undoped_seebeck_coefficient_with_scattering_by_density_of_states_microvolt_per_K": {"300 K": -148, "600 K": -95, "900 K": -70}, "undoped_seebeck_coefficient_by_axis_microvolt_per_K": {"a": {"300 K": -20, "600 K": -107, "900 K": -118}, "b": {"300 K": -91, "600 K": -77, "900 K": -76}, "c": {"300 K": 124, "600 K": 62, "900 K": 25}}, "undoped_conductivity_over_relaxation_time_1e18_per_ohm_m_s": {"300 K": 0.53, "600 K": 3.5, "900 K": 8.0}, "undoped_conductivity_over_relaxation_time_by_axis_1e18_per_ohm_m_s": {"a": {"300 K": 0.47, "600 K": 3.4, "900 K": 8.2}, "b": {"300 K": 0.63, "600 K": 4.7, "900 K": 11}, "c": {"300 K": 0.51, "600 K": 2.4, "900 K": 4.6}}, "undoped_carriers_of_each_sign_per_cm3": {"300 K": 9.6e+18, "600 K": 7.3e+19, "900 K": 1.9e+20}, "fermi_level_above_the_conduction_band_bottom_eV": {"300 K": [-0.02, -0.01, 0.06, 0.23], "600 K": [0.0, 0.0, 0.03, 0.21], "900 K": [0.0, 0.0, 0.03, 0.18]}, "conductivity_mass_in_electron_masses": {"300 K": [0.89, 0.9, 0.9, 0.99], "600 K": [0.94, 0.94, 0.95, 1.1], "900 K": [1.1, 1.1, 1.1, 1.2]}, "seebeck_mass_in_electron_masses": {"300 K": [1.3, 1.3, 1.5, 1.7], "600 K": [1.7, 1.7, 1.7, 1.8], "900 K": [1.8, 1.8, 1.8, 1.9]}, "highest_power_factor_over_relaxation_time_1e10_W_per_m_K2_s": {"300 K": 11, "600 K": 28, "900 K": 42}, "doping_at_that_power_factor_per_cm3": {"300 K": 3e+20, "600 K": 7e+20, "900 K": 1e+21}, "seebeck_coefficient_at_that_power_factor_microvolt_per_K": {"300 K": -105, "600 K": -123, "900 K": -133}, "gap_of_these_bands_eV": 0.09}, "structure": {"origin_choice": 2, "cell": {"a": 8.615, "b": 14.934, "c": 19.893}, "sites": [["Ba", "16g", 0.125, 0.125, 0.0006], ["Ba", "16g", 0.125, 0.125, 0.5004], ["Ag", "16f", 0.125, 0.292, 0.125], ["Si", "16f", 0.125, 0.4653, 0.125], ["Si", "32h", 0.114, 0.2953, 0.878]], "relaxed_in": "r²SCAN", "starting_structure": "a measured one from the Crystallography Open Database"}, "ground_state": {"method": "r²SCAN", "program": "dft", "energy_above_hull_meV_per_atom": 0, "magnetic_order": "none"}, "notes_on_the_results": {"notes": ["The undoped crystal's own electrons and holes change the coefficient by 10 μV/K or more up to 10¹⁹ per cm³ at 300 K, up to 10²⁰ at 600 K and up to 10²⁰ at 900 K, and the second set's often at heavier doping and lower temperature too. Those values hang on the gap, and on giving electrons and holes the same relaxation time. r²SCAN usually makes a gap too narrow.", "The bands have a gap of 0.09 eV, against a gap of 0.09 eV without spin–orbit coupling. A narrow gap or an overlap can change much with the method, and these results with it.", "Within 0.3 eV of their bottom, the conduction bands have minima at Γ (one valley), at Γ (one valley, 0.13 eV higher) and at a point near k = (0, 0, 0.27) (2 valleys, 0.17 eV higher). Here k is in the reciprocal axes of the conventional cell. Valleys with a barrier of under 15 meV between them count as one. Where two bands cross, the interpolation can make the crossing look like a valley.", "The sums count the calculated bands' states within 1.2 eV of the band edges, with BoltzTraP2's limit on the Fermi function's argument (fd._FD_XMAX) set to 60. For the second set, our script finds the mean squared velocity at each energy in bins of 0.005 meV, on up to eight randomly shifted k-meshes.", "BoltzTraP2 interpolated the bands from 326 k-points that symmetry leaves distinct, and misses further points near the edges by about 2 meV. The crystal's lattice planes lie up to 9.9 Å apart, so each k-point near a band edge was put on a line of 12 across the zone, at right angles to those planes. As a check, the sums were repeated with lines of half as many, and with a Fourier series that is smoother from one line to the next, and on a coarser mesh of the interpolated bands, each time with other random shifts. That changes the given tables of Seebeck coefficients and conductivities by 3% or less, with a coefficient's size taken as at least 86 μV/K and at most 500.", "The highest power factor is sought among the dopings of 10¹⁷ to 10²¹ per cm³ that give the coefficient the carriers' own sign, and leave the Fermi level within 0.5 eV of the gap. At 900 K it is still rising at one of those limits.", "The remaining notes are on the crystal's structure and ground state.", "Learned potentials relaxed some other structures of this formula and put them higher, and DFT didn't calculate them, so one may still be lower."]}, "run_times": {"this_property": ["r²SCAN+SOC single point with band energies, 3 runs (24 atoms, 32 k-points): from 41 s (bands at 18 k-points) to 83 s (bands at 85 k-points) on 16 vCPUs (AMD EPYC), summing to 3.4 min.", "r²SCAN+SOC single point with band energies, 2 runs (24 atoms, 32 k-points): 96 s (bands at 98 k-points) and 2.0 min (bands at 97 k-points) on 16 vCPUs (Intel Xeon).", "BoltzTraP2, band interpolation and Boltzmann transport, 4 runs (24 atoms, 18 bands): from 7 s to 27 s (both of those: 326 irreducible k-points) on 4 vCPUs (AMD EPYC), summing to 51 s.", "BoltzTraP2, band interpolation and search for valleys (24 atoms, 18 bands, 137 irreducible k-points): 2 s on 4 vCPUs (Intel Xeon).", "Together these used 1.9 vCPU-hours."]}}